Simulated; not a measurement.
{"layers_of": "SiCl", "formula": "SiCl", "series": "Only the coverage changes.", "face": "Co(0001)", "about": "Part of a network of reactions for the thermal atomic layer deposition of Co on itself. The slab was cut from the crystal at rev-vdW-DF2's lattice (a = 2.478, c = 4.003 Å), and is 6.0 Å thick, with its lowest 50% of atoms held. It's a magnet in rev-vdW-DF2, with up to 1.7 μB on an atom, and the learned potentials that proposed its structures take no spin. In rev-vdW-DF2's tests of this slab with Cl, CO and an adatom, a finer k-mesh than the energies' moved an energy of adsorption by up to 0.02 eV (1.2%), a wider cell (where the site was the same) by 0.01 eV (0.7%), and more held layers by 0.02 eV (0.9%), where the percentages are of those energies' mean size. r²SCAN+rVV10 makes the clean slab a stronger magnet than rev-vdW-DF2 does (1.80 μB an atom against 1.67), and can stand apart on it: counted from CH₄ and H₂, it puts a C atom 0.67 eV higher, against at most 0.13 on the pure metals without spin.", "method": "Plane-wave PAW DFT in our DFT code. rev-vdW-DF2 made the structures and vibrations, from starts that learned potentials proposed, and r²SCAN+rVV10, optB88-vdW and RPBE are single points on those structures. optB88-vdW is close kin to rev-vdW-DF2, so their agreement shows little. RPBE has no dispersion, so it binds large fragments too weakly, to the slab and to each other. A star marks what is adsorbed. Energies are electronic, with no zero-point energy unless they say so. PET-MAD ran with D3 dispersion. The slab is Co64, with its lowest 32 atoms held, in a cell of 0.85 nm² by 22.5 Å, with a dipole correction. Its k-mesh is 2×2 shifted for structures and 3×3 shifted for energies, which are extrapolated from a Gaussian smearing of 0.2 eV. Each energy had a search for lower electronic states. rev-vdW-DF2's also tested for a magnet, and the other methods have spin only where it found one. Each layer is the lowest that was found with every copy whole and touching the slab, and with no atom of the slab over about 1.8 Å from its site. It has to repeat with the cell, so an order that doesn't fit is missed. Copies may not come within bonding distance, of about 1.25 single bonds, except by metal, Si or B atoms, or as bare P. Nothing here tests a layer against breaking up, or against a compound of the film.", "known_errors": ["Against 9 binding energies of H, O and small molecules on Ru, Rh and Ir, derived from measurements, the mean absolute error was 0.33 eV (29% of the mean size) in rev-vdW-DF2, 0.49 (43%) in r²SCAN+rVV10, 0.33 (29%) in optB88-vdW and 0.29 (25%) in RPBE. In rev-vdW-DF2, all of them were too strong. RPBE's error is mostly that of NH₃ and two alkanes, which it binds too weakly or not at all. In rev-vdW-DF2, 7 differences between them of over 0.2 eV (0.61 on average) were 25% off, and 100% had the right sign. So rev-vdW-DF2 missed our pass mark (0.2 eV and 25%, with differences under 50% off and 85% right in sign). Trends between faces are barely tested. No measured case had a halogen, a precursor or a large ligand, or was on Mo or a compound.", "Against the 7 densest layers seen in vacuum on Ru and Rh, the mean absolute error was 0.10 of a layer (17% of the mean size) in rev-vdW-DF2, 0.14 (23%) in r²SCAN+rVV10, 0.10 (17%) in optB88-vdW and 0.08 (14%) in RPBE. Ours end where one more molecule binds by under 30 kT, partly at assumed temperatures, and Cl's and Br's were 56% and 31% too dense in rev-vdW-DF2, though slow sticking may limit the measured ones. Against 2 measured falls of binding with coverage on Ru, the mean absolute error was 0.18 eV (41% of the mean size) in rev-vdW-DF2, 0.15 (34%) in r²SCAN+rVV10, 0.18 (40%) in optB88-vdW and 0.07 (16%) in RPBE. So rev-vdW-DF2 met our pass mark (20% in the layers, and 0.2 eV and 50% in the falls). No measured case was of a large ligand, or on Mo or a compound.", "For 42 random fragments and faces, a search twice as long from another seed differed by 0.010 eV a copy on average over 216 counts (4% of their mean change with coverage), and 0.24 at worst, where no atom of the slab had moved by over 0.8 Å. Where one had, it was 0.037 eV a copy on average over 69 counts (11% of their mean change with coverage), and 0.23 at worst.", "In 54 random cases with no spin in the narrower cells, VASP's r²SCAN+rVV10 gave the changes in a copy's mean energy with coverage within 0.011 eV of this program's on average (2.4% of their mean size), and 0.05 eV at worst."], "search": "At each count the learned potential PET-MAD began 48 to 96 relaxations, of ordered and random arrangements and of changes to the lowest. Another learned potential also ranked the lowest, with short anneals. DFT relaxed up to 4 of each count, and a lower one may exist.", "reaction": "SiH4(g) + HCl(g) → SiCl* + 2.5 H2(g)", "how_to_read": "A further copy's energy is the mean for those added since the row before. Structures have z from the clean slab's highest atom. Only the last listed copy vibrates, with everything else still, and it needn't be a typical one.", "clean_face_in_rev-vdW-DF2": {"sides_Å": [[9.91, 0.0], [-4.96, 8.58]], "repeats_of_its_smallest_cell": 16, "work_function_eV": 5.21, "highest_atoms_Å": "Co 0.00 1.43 -1.94; Co -1.24 3.57 -1.94; Co -2.48 5.72 -1.94; Co -3.72 7.87 -1.94; Co 2.48 1.43 -1.94; Co 1.24 3.57 -1.94; Co 0.00 5.72 -1.94; Co -1.24 7.87 -1.94; Co 4.96 1.43 -1.94; Co 3.72 3.57 -1.94; Co 2.48 5.72 -1.94; Co 1.24 7.87 -1.94; Co 7.44 1.43 -1.94; Co 6.20 3.58 -1.94; Co 4.96 5.72 -1.94; Co 3.72 7.87 -1.94; Co 1.24 0.71 0.00; Co 0.00 2.86 0.00; Co -1.24 5.01 0.00; Co -2.48 7.15 0.00; Co 3.72 0.72 0.00; Co 2.47 2.86 0.00; Co 1.24 5.01 0.00; Co 0.00 7.15 0.00; Co 6.19 0.71 0.00; Co 4.95 2.86 0.00; Co 3.72 5.01 0.00; Co 2.48 7.15 0.00; Co 8.67 0.71 0.00; Co 7.43 2.86 0.00; Co 6.19 5.01 0.00; Co 4.95 7.15 0.00"}, "layers": [{"copies": 1, "per_nm²": 1.2, "each_further_copy_eV": {"rev-vdW-DF2": -2.01, "r²SCAN+rVV10": -1.75, "optB88-vdW": -1.94, "RPBE": -1.4, "range": "0.61 eV, 34% of their mean size (0.26 eV without RPBE)", "signs": "agree"}, "in_rev-vdW-DF2": {"copies_by_their_bonds": {"Si to 3 Co": 1}, "bonds_to_the_slab_Å": {"Si–Co": "2.22"}, "mean_bader_charge_e": 0.29, "work_function_eV": 5.24, "moment_of_the_cell_μB": {"clean": 106.89, "with_it": 105.31}, "largest_move_of_a_slab_atom_Å": 0.07, "the_last_copy's_wavenumbers_cm-1": "52 53 174 175 214 592", "structure_Å": "Si 2.48 1.43 1.65; Cl 2.46 1.43 3.71"}}, {"copies": 3, "per_nm²": 3.5, "each_further_copy_eV": {"rev-vdW-DF2": -2.09, "r²SCAN+rVV10": -2.02, "optB88-vdW": -2.02, "RPBE": -1.38, "range": "0.71 eV, 38% of their mean size (0.07 eV without RPBE)", "signs": "agree"}, "mean_of_all_copies_eV": {"rev-vdW-DF2": -2.07, "r²SCAN+rVV10": -1.93, "optB88-vdW": -1.99, "RPBE": -1.39}, "in_rev-vdW-DF2": {"copies_by_their_bonds": {"Si to 3 Co": 3}, "bonds_to_the_slab_Å": {"Si–Co": "2.20 to 2.23"}, "to_the_nearest_other_copy_Å": "3.14 to 3.16", "mean_bader_charge_e": 0.33, "work_function_eV": 5.16, "moment_of_the_cell_μB": {"clean": 106.89, "with_it": 101.89}, "largest_move_of_a_slab_atom_Å": 0.14, "the_last_copy's_wavenumbers_cm-1": "53 77 179 186 223 595", "structure_Å": "Si 1.11 7.80 1.70; Cl 0.79 7.62 3.73; Si 6.21 2.37 1.69; Cl 6.21 2.64 3.72; Si 3.91 6.36 1.69; Cl 4.14 6.21 3.72"}}, {"copies": 4, "per_nm²": 4.7, "each_further_copy_eV": {"rev-vdW-DF2": -2.28, "r²SCAN+rVV10": -2.15, "optB88-vdW": -2.17, "RPBE": -1.48, "range": "0.80 eV, 40% of their mean size (0.13 eV without RPBE)", "signs": "agree"}, "mean_of_all_copies_eV": {"rev-vdW-DF2": -2.12, "r²SCAN+rVV10": -1.98, "optB88-vdW": -2.04, "RPBE": -1.41}, "in_rev-vdW-DF2": {"copies_by_their_bonds": {"Si to 3 Co": 4}, "bonds_to_the_slab_Å": {"Si–Co": "2.19 to 2.22"}, "to_the_nearest_other_copy_Å": "3.06", "mean_bader_charge_e": 0.35, "work_function_eV": 5.14, "moment_of_the_cell_μB": {"clean": 106.89, "with_it": 100.18}, "largest_move_of_a_slab_atom_Å": 0.11, "the_last_copy's_wavenumbers_cm-1": "77 79 199 221 239 587", "structure_Å": "Si 1.09 7.77 1.69; Cl 0.72 7.57 3.70; Si 6.37 2.24 1.71; Cl 6.73 2.45 3.72; Si 3.89 6.54 1.71; Cl 4.26 6.74 3.72; Si 3.57 3.48 1.69; Cl 3.20 3.27 3.70"}}, {"copies": 5, "per_nm²": 5.9, "each_further_copy_eV": {"rev-vdW-DF2": -2.1, "r²SCAN+rVV10": -1.8, "optB88-vdW": -2.02, "RPBE": -1.19, "range": "0.91 eV, 51% of their mean size (0.30 eV without RPBE)", "signs": "agree"}, "mean_of_all_copies_eV": {"rev-vdW-DF2": -2.12, "r²SCAN+rVV10": -1.95, "optB88-vdW": -2.03, "RPBE": -1.37}, "in_rev-vdW-DF2": {"copies_by_their_bonds": {"Si to 3 Co": 5}, "bonds_to_the_slab_Å": {"Si–Co": "2.19 to 2.23"}, "to_the_nearest_other_copy_Å": "3.00 to 3.07", "mean_bader_charge_e": 0.36, "work_function_eV": 5.11, "moment_of_the_cell_μB": {"clean": 106.89, "with_it": 98.52}, "largest_move_of_a_slab_atom_Å": 0.12, "the_last_copy's_wavenumbers_cm-1": "80 96 195 226 244 586", "structure_Å": "Si -3.71 7.64 1.64; Cl -3.71 7.22 3.65; Si 6.20 1.95 1.70; Cl 6.20 1.53 3.71; Si 1.24 2.12 1.77; Cl 1.25 2.05 3.83; Si 3.76 3.76 1.68; Cl 3.88 4.28 3.67; Si -1.27 3.76 1.68; Cl -1.39 4.27 3.67"}}, {"copies": 6, "per_nm²": 7.1, "each_further_copy_eV": {"rev-vdW-DF2": -2.16, "r²SCAN+rVV10": -2.0, "optB88-vdW": -2.11, "RPBE": -1.22, "range": "0.94 eV, 50% of their mean size (0.16 eV without RPBE)", "signs": "agree"}, "mean_of_all_copies_eV": {"rev-vdW-DF2": -2.12, "r²SCAN+rVV10": -1.96, "optB88-vdW": -2.05, "RPBE": -1.34}, "in_rev-vdW-DF2": {"copies_by_their_bonds": {"Si to 3 Co": 6}, "bonds_to_the_slab_Å": {"Si–Co": "2.19 to 2.21"}, "to_the_nearest_other_copy_Å": "3.04 to 3.05", "mean_bader_charge_e": 0.36, "work_function_eV": 5.04, "moment_of_the_cell_μB": {"clean": 106.89, "with_it": 96.74}, "largest_move_of_a_slab_atom_Å": 0.11, "the_last_copy's_wavenumbers_cm-1": "79 100 194 220 235 592", "structure_Å": "Si -3.86 7.78 1.68; Cl -4.27 7.55 3.68; Si 6.37 2.24 1.70; Cl 6.76 2.46 3.71; Si 1.07 2.25 1.70; Cl 0.69 2.47 3.71; Si 1.41 7.77 1.68; Cl 1.80 7.54 3.68; Si 3.73 3.75 1.68; Cl 3.73 4.22 3.68; Si 3.72 -2.34 1.70; Cl 3.72 -2.80 3.71"}}, {"copies": 7, "per_nm²": 8.2, "each_further_copy_eV": {"rev-vdW-DF2": -1.82, "r²SCAN+rVV10": -1.81, "optB88-vdW": -1.64, "RPBE": -0.7, "range": "1.12 eV, 75% of their mean size (0.18 eV without RPBE)", "signs": "agree"}, "mean_of_all_copies_eV": {"rev-vdW-DF2": -2.08, "r²SCAN+rVV10": -1.94, "optB88-vdW": -1.99, "RPBE": -1.25}, "in_rev-vdW-DF2": {"copies_by_their_bonds": {"Si to 3 Co": 7}, "bonds_to_the_slab_Å": {"Si–Co": "2.17 to 2.23"}, "to_the_nearest_other_copy_Å": "2.95 to 2.96", "mean_bader_charge_e": 0.37, "work_function_eV": 5.0, "moment_of_the_cell_μB": {"clean": 106.89, "with_it": 95.4}, "largest_move_of_a_slab_atom_Å": 0.15, "the_last_copy's_wavenumbers_cm-1": "103 130 192 217 255 595", "structure_Å": "Si 8.68 1.88 1.65; Cl 8.68 1.25 3.60; Si 6.30 3.63 1.73; Cl 6.60 3.81 3.76; Si 1.47 6.57 1.65; Cl 2.02 6.87 3.60; Si 3.72 2.14 1.79; Cl 3.73 2.14 3.85; Si 3.73 -0.83 1.73; Cl 3.73 -1.18 3.76; Si 1.16 3.62 1.73; Cl 0.86 3.79 3.76; Si 5.97 6.57 1.65; Cl 5.43 6.89 3.60"}}, {"copies": 8, "per_nm²": 9.4, "each_further_copy_eV": {"rev-vdW-DF2": -1.07, "r²SCAN+rVV10": -0.65, "optB88-vdW": -0.98, "RPBE": 0.36, "range": "1.43 eV, 187% of their mean size (0.42 eV without RPBE)", "signs": "differ, but only by RPBE's"}, "mean_of_all_copies_eV": {"rev-vdW-DF2": -1.95, "r²SCAN+rVV10": -1.78, "optB88-vdW": -1.86, "RPBE": -1.05}, "in_rev-vdW-DF2": {"copies_by_their_bonds": {"Si to 3 Co": 8}, "bonds_to_the_slab_Å": {"Si–Co": "2.20 to 2.21"}, "to_the_nearest_other_copy_Å": "2.91", "contacts_of_bonding_length_between_copies": {"Si–Si": 8}, "mean_bader_charge_e": 0.36, "work_function_eV": 4.9, "moment_of_the_cell_μB": {"clean": 106.89, "with_it": 93.1}, "largest_move_of_a_slab_atom_Å": 0.07, "the_last_copy's_wavenumbers_cm-1": "121 145 198 227 231 591", "structure_Å": "Si 9.97 1.40 1.68; Cl 10.24 1.24 3.70; Si 6.25 3.55 1.68; Cl 6.52 3.39 3.70; Si 2.45 8.60 1.70; Cl 2.20 8.74 3.73; Si 2.53 5.69 1.68; Cl 2.80 5.54 3.70; Si 3.69 2.16 1.70; Cl 3.44 2.31 3.73; Si 3.77 -0.75 1.68; Cl 4.04 -0.90 3.70; Si -0.03 4.31 1.70; Cl -0.28 4.45 3.73; Si 6.16 6.46 1.70; Cl 5.92 6.60 3.73"}}, {"copies": 9, "per_nm²": 10.6, "each_further_copy_eV": {"rev-vdW-DF2": -0.7, "r²SCAN+rVV10": -0.37, "optB88-vdW": -0.48, "RPBE": 0.51, "range": "1.21 eV, 235% of their mean size (0.33 eV without RPBE)", "signs": "differ, but only by RPBE's"}, "mean_of_all_copies_eV": {"rev-vdW-DF2": -1.81, "r²SCAN+rVV10": -1.62, "optB88-vdW": -1.71, "RPBE": -0.88}, "in_rev-vdW-DF2": {"copies_by_their_bonds": {"Si to 3 Co": 8, "Si to 4 Co": 1}, "bonds_to_the_slab_Å": {"Si–Co": "2.14 to 2.47"}, "to_the_nearest_other_copy_Å": "2.72 to 2.87", "contacts_of_bonding_length_between_copies": {"Si–Si": 9}, "mean_bader_charge_e": 0.35, "work_function_eV": 4.97, "moment_of_the_cell_μB": {"clean": 106.89, "with_it": 92.07}, "largest_move_of_a_slab_atom_Å": 0.35, "the_last_copy_is_bonded": "Si to 4 Co", "the_last_copy's_wavenumbers_cm-1": "125 151 161 218 278 580", "structure_Å": "Si 7.57 1.80 1.64; Cl 7.65 2.40 3.59; Si 2.54 5.58 1.79; Cl 2.69 5.30 3.83; Si 1.24 7.97 1.84; Cl 1.11 8.13 3.89; Si 1.19 2.33 1.79; Cl 1.07 2.44 3.83; Si 5.34 5.57 1.61; Cl 5.96 5.29 3.53; Si 9.71 -0.17 1.78; Cl 9.41 -0.40 3.80; Si 3.95 2.28 1.68; Cl 4.35 2.41 3.68; Si -0.25 5.39 1.71; Cl -0.63 5.22 3.71; Si 8.01 8.18 1.68; Cl 7.76 8.09 3.71"}}, {"copies": 10, "per_nm²": 11.8, "each_further_copy_eV": {"rev-vdW-DF2": 2.19, "r²SCAN+rVV10": 1.79, "optB88-vdW": 2.49, "RPBE": 3.21, "range": "1.42 eV, 59% of their mean size (0.70 eV without RPBE)", "signs": "agree"}, "mean_of_all_copies_eV": {"rev-vdW-DF2": -1.41, "r²SCAN+rVV10": -1.28, "optB88-vdW": -1.29, "RPBE": -0.47}, "in_rev-vdW-DF2": {"copies_by_their_bonds": {"Si to 3 Co": 7, "Si to 4 Co": 2, "Cl to 1 Co; Si to 3 Co": 1}, "bonds_to_the_slab_Å": {"Cl–Co": "2.28", "Si–Co": "2.14 to 2.81"}, "to_the_nearest_other_copy_Å": "2.08 to 2.81", "contacts_of_bonding_length_between_copies": {"Si–Si": 12, "Cl–Si": 1}, "mean_bader_charge_e": 0.23, "work_function_eV": 5.19, "moment_of_the_cell_μB": {"clean": 106.89, "with_it": 94.75}, "largest_move_of_a_slab_atom_Å": 0.52, "the_last_copy_is_bonded": "Si to 3 Co", "the_last_copy's_wavenumbers_cm-1": "133 178 209 220 278 524", "structure_Å": "Si -1.35 7.93 2.27; Cl -1.14 7.81 4.38; Si 1.00 3.87 1.81; Cl 0.84 4.49 3.84; Si 4.87 4.34 1.65; Cl 4.35 4.64 3.66; Si 5.48 1.70 1.73; Cl 5.77 1.78 3.76; Si -1.19 2.12 1.80; Cl -0.93 1.97 3.83; Si -4.05 7.93 1.92; Cl -4.14 7.65 3.98; Si 2.67 5.61 1.52; Cl 0.45 6.90 2.17; Si -2.45 5.14 1.73; Cl -2.38 4.84 3.76; Si 3.34 7.93 1.81; Cl 2.73 7.77 3.84; Si 2.26 1.69 1.93; Cl 2.45 1.90 3.98"}}, {"copies": 11, "per_nm²": 12.9, "each_further_copy_eV": {"rev-vdW-DF2": 3.08, "r²SCAN+rVV10": 2.93, "optB88-vdW": 3.48, "RPBE": 4.47, "range": "1.54 eV, 44% of their mean size (0.55 eV without RPBE)", "signs": "agree"}, "mean_of_all_copies_eV": {"rev-vdW-DF2": -1.01, "r²SCAN+rVV10": -0.9, "optB88-vdW": -0.86, "RPBE": -0.02}, "in_rev-vdW-DF2": {"copies_by_their_bonds": {"Si to 3 Co": 9, "Si to 4 Co": 2}, "bonds_to_the_slab_Å": {"Si–Co": "2.08 to 2.64"}, "to_the_nearest_other_copy_Å": "2.26 to 2.74", "contacts_of_bonding_length_between_copies": {"Si–Si": 18, "Cl–Si": 1}, "mean_bader_charge_e": 0.24, "work_function_eV": 5.11, "moment_of_the_cell_μB": {"clean": 106.89, "with_it": 96.1}, "largest_move_of_a_slab_atom_Å": 0.62, "the_last_copy_is_bonded": "Si to 3 Co", "the_last_copy's_wavenumbers_cm-1": "161 177 225 264 280 449", "structure_Å": "Si 4.69 1.42 1.90; Cl 5.14 1.36 3.99; Si 5.39 4.33 1.99; Cl 4.93 4.33 4.03; Si -0.13 4.27 1.85; Cl -0.03 4.32 3.92; Si -2.42 5.81 1.80; Cl -2.47 5.78 3.89; Si 1.38 7.92 1.87; Cl -0.11 7.21 3.12; Si 4.00 7.44 1.58; Cl 4.89 7.23 3.38; Si 2.98 3.49 1.56; Cl 2.44 2.87 3.43; Si 2.50 0.02 1.87; Cl 2.41 0.07 3.98; Si 2.28 5.76 2.14; Cl 2.38 5.98 4.27; Si 7.55 1.24 1.90; Cl 7.36 2.97 3.04; Si 0.25 1.56 1.84; Cl -0.29 1.40 3.92"}}], "denser_layers": "The search stopped once further copies bound over 3.5 eV more weakly than a lone one on PET-MAD. Beyond 9 in the cell further copies bind over 3.5 eV more weakly than a lone one in rev-vdW-DF2, so those rows are forced packings. A real layer may saturate well before that.", "unevenness": "In rev-vdW-DF2 these counts lie above patches of a thinner and a denser layer: 3 (0.17 eV a cell). Either the copies gather into islands, or the cell or the search missed a lower arrangement.", "lower_structures": ["In rev-vdW-DF2, with 10 in the cell, a start in which a copy broke up ended 0.13 eV a cell lower, so that layer is at best metastable.", "In rev-vdW-DF2, with 11 in the cell, a start in which a copy broke up ended 0.58 eV a cell lower, so that layer is at best metastable."], "whether_the_methods_agree_on_further_copies": {"margin_eV": 0.05, "on_each_member's_sign": {"agree": 8, "disagree": 2}, "on_each_pair's_order": {"agree": 37, "disagree": 4, "too_close_to_tell": 4}}, "doubts": ["Some of these results are doubtful; see the notes after them."], "notes_on_the_results": {"doubts": ["The layer of 3 changes the cell's moment by -5.0 μB in rev-vdW-DF2, but by -2.0 in r²SCAN+rVV10, so their magnetic states may differ.", "The layer of 4 changes the cell's moment by -6.7 μB in rev-vdW-DF2, but by -3.1 in r²SCAN+rVV10, so their magnetic states may differ.", "The layer of 5 changes the cell's moment by -8.4 μB in rev-vdW-DF2, but by -4.1 in r²SCAN+rVV10, so their magnetic states may differ.", "The layer of 6 changes the cell's moment by -10.2 μB in rev-vdW-DF2, but by -4.7 in r²SCAN+rVV10, so their magnetic states may differ.", "The layer of 7 changes the cell's moment by -11.5 μB in rev-vdW-DF2, but by -4.6 in r²SCAN+rVV10, so their magnetic states may differ.", "The layer of 7 had the program's warning on its electronic state: unconfirmed state.", "The layer of 8 changes the cell's moment by -13.8 μB in rev-vdW-DF2, but by -6.0 in r²SCAN+rVV10, so their magnetic states may differ.", "The layer of 9 changes the cell's moment by -14.8 μB in rev-vdW-DF2, but by -7.6 in r²SCAN+rVV10, so their magnetic states may differ.", "The layer of 10 changes the cell's moment by -12.1 μB in rev-vdW-DF2, but by -5.4 in r²SCAN+rVV10, so their magnetic states may differ.", "The layer of 11 changes the cell's moment by -10.8 μB in rev-vdW-DF2, but by -5.9 in r²SCAN+rVV10, so their magnetic states may differ."]}, "run_times": ["a search for a fragment's layers with the learned potential PET-MAD (86 atoms): 3,160 s on 16 vCPUs (AMD EPYC).", "anneals by molecular dynamics, and relaxations with a learned potential, and not DFT, 10 runs (66 to 86 atoms): 90 to 159 s each on one shared H100.", "relaxations with a learned potential, and not DFT, 10 runs (66 to 86 atoms): 1 to 3 s each on one shared H100.", "rev-vdW-DF2 relaxation of a slab in our DFT code, 39 runs (64 to 86 atoms): 82 to 445 s each on 16 vCPUs (AMD EPYC, Intel Xeon).", "rev-vdW-DF2 single point on a slab in our DFT code, with a search for lower electronic states, 12 runs (64 to 86 atoms): 132 to 621 s each on 16 vCPUs (AMD EPYC, Intel Xeon).", "r²SCAN+rVV10 single point on a slab in our DFT code, with a search for lower electronic states, 11 runs (64 to 86 atoms): 241 to 1,450 s each on 16 vCPUs (AMD EPYC, Intel Xeon).", "optB88-vdW single point on a slab in our DFT code, with a search for lower electronic states, 11 runs (64 to 86 atoms): 153 to 505 s each on 16 vCPUs (AMD EPYC, Intel Xeon).", "RPBE single point on a slab in our DFT code, with a search for lower electronic states, 11 runs (64 to 86 atoms): 109 to 535 s each on 16 vCPUs (AMD EPYC, Intel Xeon).", "rev-vdW-DF2 force constants of an adsorbate by finite differences in our DFT code, 10 runs (66 to 86 atoms): 207 to 1,211 s each on 16 vCPUs (AMD EPYC, Intel Xeon)."]}